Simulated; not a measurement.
{"formula": "Sr2LaZn6", "space_group": "P6/mmm", "property": "relaxed structure and formation energy", "method": {"name": "r²SCAN", "program": "dft", "known_error": "On alloys and other crystals with few anions or none in our tests, it missed measured formation enthalpies by 0.05 eV per atom and volumes by 1.5% on average. Its competing phases and elements may have used one too. Put on one zero, their energies agreed within 0.13 meV per atom in nine of ten, but about one magnetic run in fifty ended in another state."}, "notes": ["The hull is built from a list of measured and predicted phases of these elements, in the same method. Most of those were relaxed by a learned potential and then loosely by DFT, which in a few left the potential's cell as it was.", "The states at the Fermi level are averaged over about 0.1 eV.", "Our list of phases has no other structure of this formula, so none was compared."], "structure": {"cell": {"a": 7.817, "c": 4.125}, "sites": [["Sr", "2c", "1/3", "2/3", 0], ["La", "1a", 0, 0, 0], ["Zn", "6k", 0.3328, 0, 0.5]], "relaxed_in": "r²SCAN", "before_relaxation": {"source": "a calculated one from the Alexandria database", "space_group": "P6/mmm", "cell": {"a": 7.993, "c": 3.995}, "sites": [["Sr", "2c", "1/3", "2/3", 0], ["La", "1a", 0, 0, 0], ["Zn", "6k", 0.3315, 0, 0.5]]}}, "values": {"formation_energy_eV_per_atom": -0.276, "energy_above_hull_meV_per_atom": 21, "cohesive_energy_eV_per_atom": 2.09, "band_gap_eV": 0.0, "states_at_fermi_level_per_eV_per_atom": 0.83, "unenhanced_sommerfeld_coefficient_mJ_per_K2_per_mol_of_atoms": 1.95, "density_g_per_cm3": 5.37, "volume_Å3_per_atom": 24.25, "magnetic_order": "none", "dimensions_of_bonding": 3, "is_polar": false, "nearest_neighbours_Å": {"Zn–Zn": 2.6, "La–Zn": 3.32, "Sr–Zn": 3.32}, "neighbours": {"Sr": "12 Zn at 3.32 Å", "La": "12 Zn at 3.32 Å", "Zn": "3 Zn (2 at 2.60 and 1 at 2.61 Å), 2 La at 3.32 Å and 4 Sr at 3.32 Å"}, "lowest_mixture_of_other_formulas": [{"formula": "SrLaZn4", "space_group": "P6/mmm", "share_of_atoms": 0.667, "formation_energy_eV_per_atom": -0.323, "structure_is_by_analogy": true}, {"formula": "SrZn2", "space_group": "Imma", "share_of_atoms": 0.333, "formation_energy_eV_per_atom": -0.246, "structure_is_from": "the Materials Project"}], "energy_above_that_mixture_meV_per_atom": 21}, "notes_on_the_results": {"notes": ["DFT reaches this structure both by itself and after a learned potential has taken the relaxation's first steps. No distortion of lower symmetry was looked for, except any that an order of spins or orbitals brings, so the crystal may be unstable against one.", "The formation energy is relative to fcc Sr (ferromagnetic in r²SCAN, unlike the real metal; the moments lower it by about 8 meV per atom), double hcp La and hcp Zn.", "The relaxed crystal is itself among the listed phases, one from Alexandria.", "No lower state came from starting with parallel spins."]}, "run_times": {"relaxation_and_ground_state": ["The learned potential PET-MAD, first guess at the structure, which DFT may not use (9 atoms): 14 s on 4 vCPUs (AMD EPYC).", "r²SCAN single point, 6 runs (9 atoms): from 9 s (225 k-points, light settings) to 18 s (225 k-points, spin-polarised, light settings) on 4 vCPUs (AMD EPYC), summing to 86 s.", "r²SCAN relaxation, 2 runs (9 atoms): 11 s (112 k-points, 4 steps) and 17 s (225 k-points, 5 steps) on 4 vCPUs (AMD EPYC).", "r²SCAN single point with band energies (9 atoms, 250 k-points, bands at 120 k-points): 15 s on 16 vCPUs (AMD EPYC).", "Together these used 13 vCPU-minutes."]}}